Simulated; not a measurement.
{"molecule": "TaCl(OEt)", "what": "The cross section and rate for the ionisation of chloro(ethoxo)tantalum by electrons, with its polarisability, in the gas", "formula": "C2H5ClOTa", "ligands": {"OEt": "ethoxo"}, "about": "Each species is calculated as one molecule in vacuum, in its lowest form found. Molecules are chosen to fill series, and some have never been made.", "series": ["The ions of MCl(OEt), in the gas", "The ions of TaClX, in the gas", "The ions of TaClₙ(OEt), in the gas", "The ions of TaCl₂₋ₙ(OEt)ₙ, in the gas"], "method": {"structure": "The lowest form found of the neutral, a doublet, from starts that the learned potential OrbMol-v2 proposed. It was relaxed in ωB97X-D3(BJ), in PySCF.", "cross_section": "The binary-encounter-Bethe (BEB) model of Kim and Rudd (Phys. Rev. A 50, 3954), a formula with no fitted constant, on the binding and kinetic energies of Hartree–Fock orbitals from PySCF 2.15.1. Those are in def2-TZVP. The level with the largest share (90%) of the orbital that ωB97X-D3(BJ)'s ion lacks is moved to ωB97M-V's vertical ionisation energy, as is any that lies above that, and the others keep Hartree–Fock's energies, which are often too deep. The rates depend strongly on those levels, so they're rougher than the peak. It's the total over all the ions that a collision gives, but leaves out excitation followed by autoionisation. Orbitals of like energies are listed together. Atoms beyond Ne have that basis uncontracted, and SBKJC core potentials, after Huo and Kim (Chem. Phys. Lett. 319, 576). Ionisation from those cores is left out.", "on_G₀W₀'s_levels": "The same sum, on ωB97X-D3(BJ)'s orbitals in that basis, with their binding energies from PySCF's G₀W₀ (density-fitted, by analytic continuation), and with no level moved. Each estimates a band of the photoelectron spectrum, without spin–orbit coupling, though beyond about 20 eV a real band often breaks up into satellites. Levels that DFT puts deeper than 40 eV only keep DFT's energies, and are marked so. A level's make-up is Löwdin's, in the free atoms' orbitals. Each spin has levels of its own, which only roughly stand for the ion's multiplets.", "dipole_and_polarisability": "ωB97M-V without its VV10 term, in PySCF, with all electrons in x2c-TZVPPall and diffuse functions. The polarisability is the electronic part alone, from the dipole in small static fields."}, "checks_against_measurements": ["On 1 measured peak cross section of a transition metal's compound, BEB on Hartree–Fock's levels is off by 0.30 Å² (2.0%), but that is too few to judge. BEB on G₀W₀'s levels is off by 9.7%.", "The rates, and the cross sections away from the peak, aren't checked.", "On 23 measured first photoelectron bands of transition metals' compounds (mostly closed shells), G₀W₀ is off by a mean of 0.25 eV (2.6%) and at most 0.7 eV, which passes the limit of 5% that was set beforehand. Their deeper levels aren't checked.", "On 16 measured polarisabilities (of hydrides, halides, three metallocenes and OsO4), ωB97M-V is off by a mean of 0.31 Å³ (3.6%), which passes the limit of 6% that was set beforehand, as do its trends. It had no case like this one, so this counts as unchecked."], "doubts": ["Some of these results are doubtful; see the notes after them."], "vertical_ionisation_energy_eV": {"ωB97M-V": 7.49, "PBE0-D3(BJ)": 7.24, "r²SCAN-D4": 7.26, "B2GP-PLYP-D3(BJ)": 7.23, "CCSD(T)": 7.36}, "Hartree–Fock_orbitals_[binding_eV,kinetic_eV,electrons]": [[7.6, 24.5, 1, "moved to the ionisation energy"], [8.5, 24.2, 1], [9.0, 40.3, 1], [12.3, 29.0, 4], [12.8, 37.5, 2], [12.9, 42.7, 2], [13.3, 29.5, 2], [14.9, 30.1, 2], [14.9, 35.8, 2], [16.5, 42.7, 2], [18.0, 30.5, 2], [18.2, 44.1, 2], [23.2, 40.9, 2], [27.7, 39.9, 2], [28.8, 16.8, 2], [36.3, 71.2, 2], [47.7, 47.9, 1], [49.2, 46.7, 2], [50.3, 45.8, 3], [88.3, 35.9, 2], [306.4, 435.9, 4], [559.7, 794.4, 2]], "BEB_cross_section_Å²": {"8 eV": 0.0774, "10 eV": 0.636, "12 eV": 1.29, "15 eV": 2.92, "20 eV": 6.16, "30 eV": 10.6, "50 eV": 14.1, "70 eV": 14.8, "100 eV": 14.4, "200 eV": 11.4, "500 eV": 6.7, "1000 eV": 4.06}, "its_peak": {"eV": 72, "Å²": 14.8}, "BEB_rate_coefficient_for_Maxwellian_electrons_m³_per_s": {"kT = 2 eV": {"value": 7.6e-16, "with_the_methods'_highest_and_lowest_ionisation_energies": [7.6e-16, 8.4e-16]}, "kT = 3 eV": {"value": 4.6e-15, "with_the_methods'_highest_and_lowest_ionisation_energies": [4.6e-15, 4.8e-15]}, "kT = 5 eV": {"value": 2.4e-14, "with_the_methods'_highest_and_lowest_ionisation_energies": [2.4e-14, 2.5e-14]}, "kT = 10 eV": {"value": 1.1e-13, "with_the_methods'_highest_and_lowest_ionisation_energies": [1.1e-13, 1.1e-13]}}, "on_G₀W₀'s_levels": {"G₀W₀_levels_[binding_eV,kinetic_eV,electrons,make-up]": [[7.1, 20.9, 1, "59% Ta 6s, 39% Ta 5d"], [7.6, 39.8, 1, "97% Ta 5d"], [7.9, 22.1, 1, "58% Ta 6s, 40% Ta 5d"], [11.6, 36.9, 4, "52% Cl 3p, 29% O 2p"], [12.1, 37.5, 2, "37% Cl 3p, 24% O 2p"], [12.2, 32.0, 2, "44% Cl 3p"], [12.6, 30.5, 2, "80% Cl 3p"], [14.0, 36.1, 2, "42% C 2p, 28% H 1s"], [14.2, 30.6, 2, "51% C 2p, 36% H 1s"], [15.2, 41.8, 2, "48% C 2p, 32% O 2p"], [16.8, 30.1, 2, "55% C 2p, 22% H 1s"], [16.9, 44.9, 2, "39% O 2p, 32% C 2p"], [21.0, 42.6, 2, "31% C 2s, 29% H 1s"], [24.4, 17.0, 2, "84% Cl 3s"], [24.5, 41.5, 2, "48% C 2s, 24% H 1s"], [31.1, 71.5, 2, "63% O 2s"], [44.8, 47.2, 2, "100% Ta 5p", "DFT's"], [45.8, 46.3, 4, "98% Ta 5p", "DFT's"], [80.0, 36.5, 2, "99% Ta 5s", "DFT's"], [280.6, 435.5, 4, "99% C 1s", "DFT's"], [523.9, 793.8, 2, "100% O 1s", "DFT's"]], "BEB_cross_section_Å²": {"8 eV": 0.235, "10 eV": 1.14, "12 eV": 2.01, "15 eV": 4.18, "20 eV": 7.86, "30 eV": 12.7, "50 eV": 16.3, "70 eV": 16.9, "100 eV": 16.2, "200 eV": 12.7, "500 eV": 7.39, "1000 eV": 4.47}, "its_peak": {"eV": 69, "Å²": 16.9}, "BEB_rate_coefficient_for_Maxwellian_electrons_m³_per_s": {"kT = 2 eV": 1.3e-15, "kT = 3 eV": 6.8e-15, "kT = 5 eV": 3.3e-14, "kT = 10 eV": 1.4e-13}, "agreement": "Its first level, at 7.10 eV, is 5% below ωB97M-V's vertical ionisation energy without its spin–orbit shift. Its peak is 14% above that on Hartree–Fock's levels, and its rate at kT = 3 eV is 49% above theirs."}, "in_ωB97M-V": {"dipole_moment_D": 3.74, "mean_polarisability_Å³": 14.9}, "atoms_in_ωB97X-D3(BJ)_Å": "Ta 0.000 0.000 0.000; Cl -0.149 -0.623 -2.209; C 1.286 -0.609 3.713; C 0.440 0.529 3.178; O 0.207 0.368 1.794; H 0.782 -1.566 3.558; H 2.252 -0.639 3.205; H 1.459 -0.476 4.784; H -0.533 0.566 3.678; H 0.937 1.493 3.324", "notes_on_the_results": {"doubts": ["The methods disagree on the spin of TaCl(OEt): the quartet is lower in PBE0-D3(BJ) and r²SCAN-D4, by up to 0.14 eV. The relaxed TaCl(OEt) is taken as the doublet in every method.", "In ωB97M-V, TaCl(OEt) is a mixture of spins (⟨S²⟩ is 0.96, against 0.75 for a pure doublet), and no energy is corrected for that."]}, "run_times": ["ωB97X-D3(BJ) relaxations of a neutral species, with its vibrations, and its single points in four functionals and with spin–orbit coupling, and its ions at that structure, its Hartree–Fock orbitals and its dipole in small fields, in PySCF (10 atoms): 1,700 s on 8 vCPUs (AMD EPYC).", "ωB97X-D3(BJ) single points of a neutral and its cation, with the neutral's Hartree–Fock orbitals and G0W0 levels, in PySCF (10 atoms): 164 s on 4 vCPUs (AMD EPYC)."]}